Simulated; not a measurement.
{"formula": "Rb2(PF6)F2", "space_group": "C2/m", "property": "refractive index and optical absorption", "method": {"name": "r²SCAN by independent particles, moved to HSE06's gap, without excitons, local fields, phonons or spin–orbit coupling", "program": "dft", "known_error": "We have no test on magnets, and in our tests on 54 other crystals with direct gaps over 1.2 eV, it missed the refractive index measured below the gap by 3% on average."}, "notes": ["In a magnet one shift for all transitions is crude, and those within an ion's own shell, which colour many such crystals, are missing.", "The onsets share the error of HSE06's gap. We have no test on such magnets, and in our tests on 44 magnetic insulators of 3d metals HSE06 missed the measured gap by 0.7 eV on average.", "Coordinates of k are in the reciprocal axes of the conventional cell.", "The remaining notes are on the crystal's structure and ground state.", "Where the moments lie on non-metals, the gap in r²SCAN can be far narrower than a hybrid functional's.", "r²SCAN can choose the wrong magnetic order, or give one to a crystal that really has none."], "caution": "The crystal's structure or ground state is in some doubt; see the notes after the results.", "values": {"refractive_index_at_long_wavelengths": 1.37, "electronic_permittivity": 1.88, "refractive_index_at_589_nm": 1.38, "refractive_index_at_589_nm_by_polarisation": {"along b": 1.32, "at 48° from c": 1.34, "at 35° from a": 1.48}, "birefringence_at_long_wavelengths": 0.131, "birefringence_at_589_nm": 0.154, "abbe_number": 43, "onset_of_direct_absorption_at_1_per_μm_eV": 4.58, "onset_above_band_gap_eV": 0.24, "onset_of_direct_absorption_at_10_per_μm_eV": 5.16, "direct_absorption_at_589_nm_per_μm": 0, "efficiency_of_an_ideal_solar_cell_0.5_μm_thick_by_direct_absorption_percent": 0.0}, "structure": {"cell": {"a": 10.668, "b": 7.884, "c": 4.865, "beta": 103.92}, "sites": [["Rb", "4i", 0.3209, 0, 0.5604], ["P", "2a", 0, 0, 0], ["F", "4i", 0.1081, 0, 0.8183], ["F", "4i", 0.4353, 0, 0.1153], ["F", "8j", 0.0804, 0.145, 0.2055]], "relaxed_in": "r²SCAN", "starting_structure": "a calculated one from the Alexandria database"}, "ground_state": {"method": "r²SCAN", "program": "dft", "energy_above_hull_meV_per_atom": 62, "magnetic_order": "ferromagnetic", "kind_of_order_is_decided_in_this_method": false}, "notes_on_the_results": {"notes": ["Every transition is moved up by 1.97 eV, which makes the least direct gap 4.37 eV, as in HSE06. The band gap in HSE06 is 4.34 eV, and without phonons nothing is absorbed between the two.", "The transition across r²SCAN's least direct gap, at the zone-boundary point k = (1, 0, 0), is forbidden or nearly so: its Kane energy 2|p|²/m is under 0.01 eV. No transition at that point up to 3.0 eV higher has a mean Kane energy of 1 eV.", "Some polarisation reaches 1 per μm at 4.57 eV, and each has done so by 9.94 eV. But they don't all reach it at once until 10.34 eV.", "Up to 11 eV, the mean ε₂, smoothed by 0.1 eV, has a peak of 3.5 at 5.5 eV.", "The remaining notes are on the crystal's structure and ground state.", "The magnetic order is undecided, since the lowest states are too close to rank with confidence."]}, "run_times": {"this_property": ["HSE06 single point with band energies (11 atoms, 36 k-points, bands at 4 k-points, spin-polarised): 21 s on 16 vCPUs (Intel Xeon).", "r²SCAN single point with independent-particle optics (11 atoms, 256 k-points, 80 bands, k·p interpolation between the k-points, spin-polarised): 36 s on 16 vCPUs (Intel Xeon).", "r²SCAN single point with independent-particle optics (11 atoms, 256 k-points, 1 k-point for the optics, 18 empty bands, spin-polarised): 24 s on 16 vCPUs (Intel Xeon).", "Together these used 22 vCPU-minutes."]}}